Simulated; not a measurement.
{"formula": "RbKSiS3", "space_group": "C2/m", "property": "Bader charges", "method": {"name": "r²SCAN+rVV10, with Bader's analysis of the density", "program": "our DFT code", "known_error": "In our tests on over 100 crystals, our DFT code's and VASP's mean charges of an element differed by 0.01 e in the median, and by about 0.3 e at most, in perchlorates, where our DFT code's match a calculation with all the electrons."}, "notes": ["A Bader charge is not an oxidation state: in a salt it's usually smaller, and in an alloy it also counts how the atoms share the space.", "Our own script averages the atoms' charges, and gives any maximum of the density on a bond between two like atoms of a non-metal or metalloid to those atoms.", "The remaining notes are on the crystal's structure and ground state.", "The gap in r²SCAN+rVV10 is typically 20 to 30% too narrow, by our tests."], "values": {"mean_charges_e": {"Rb": 0.83, "K": 0.83, "Si": 2.68, "S": -1.45}, "mean_basin_volumes_Å3": {"Rb": 28.5, "K": 21.5, "Si": 6.0, "S": 36.7}}, "structure": {"cell": {"a": 13.04, "b": 6.716, "c": 9.428, "beta": 126.42}, "sites": [["Rb", "4i", 0.1966, 0, 0.8143], ["K", "4i", 0.4188, 0, 0.6373], ["Si", "4i", 0.1199, 0, 0.1841], ["S", "4g", 0, 0.2411, 0], ["S", "4i", 0.1171, 0, 0.4012], ["S", "4i", 0.2977, 0, 0.2332]], "relaxed_in": "r²SCAN+rVV10", "starting_structure": "a calculated one, made by putting other elements into a structure from the Materials Project or the Crystallography Open Database and relaxing it with the learned potential PET-OMat"}, "ground_state": {"method": "r²SCAN+rVV10", "program": "our DFT code", "energy_above_hull_meV_per_atom": 0, "magnetic_order": "none"}, "run_times": {"this_property": ["Our DFT code, r²SCAN+rVV10 single point with Bader charges (12 atoms, 120 k-points): 8 s on 16 vCPUs (Intel Xeon)."]}}